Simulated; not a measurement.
{"formula": "LaRhF6", "space_group": "Fm-3m", "property": "electronic permittivity and Born charges", "method": {"name": "HSE06 perturbation theory, with the ions held, on the structure from r²SCAN", "program": "dft", "known_error": "In our tests of HSE06 on 19 crystals without moments, the electronic permittivity was typically 2% from the measured one, and at worst 35% too low."}, "notes": ["The indices and the reflectance, at normal incidence, hold well below the gap and above the vibrations, and the polarisability is by Clausius and Mossotti's relation.", "Tensors have x along a and y in the plane of a and b, and a Born tensor is that of the atom at its site's listed position, with a row for each direction of the field.", "The structure's stability wasn't tested in HSE06.", "The remaining notes are on the crystal's structure and ground state.", "In our tests on compounds of Rh, Ir, Pd, Pt or Au with oxygen or a halogen, the gap in r²SCAN was typically 30 to 50% narrower than HSE06's, which may itself be too wide."], "values": {"electronic_permittivity": 2.22, "refractive_index": 1.49, "principal_refractive_indices": [1.49, 1.49, 1.49], "birefringence": 0.0, "reflectance_below_the_gap": 0.039, "electronic_polarisability_Å3_per_formula_unit": 10.9, "electronic_permittivity_tensor": [[2.22, 0, 0], [0, 2.22, 0], [0, 0, 2.22]], "born_charges_e": [{"site": "La", "mean": 4.35}, {"site": "Rh", "mean": 3.09}, {"site": "F", "mean": -1.24, "tensor": [[-2.78, 0, 0], [0, -0.47, 0], [0, 0, -0.47]]}]}, "structure": {"cell": {"a": 8.586}, "sites": [["La", "4a", 0, 0, 0], ["Rh", "4b", 0.5, 0.5, 0.5], ["F", "24e", 0.2702, 0, 0]], "relaxed_in": "r²SCAN", "starting_structure": "a calculated one from the Alexandria database"}, "ground_state": {"method": "r²SCAN", "program": "dft", "energy_above_hull_meV_per_atom": 105, "magnetic_order": "none"}, "run_times": {"this_property": ["HSE06 single point (8 atoms, 3×3×3 k-mesh): 7 s on 16 vCPUs (Intel Xeon).", "HSE06 DFPT permittivity and Born charges with their ground state (8 atoms, 3×3×3 k-mesh, further k-points of its own for the field's response): 50 s on 16 vCPUs (Intel Xeon).", "Together these used 15 vCPU-minutes."]}}